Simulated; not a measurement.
{"formula": "Eu", "space_group": "Cmme", "property": "relaxed structure and ground state", "method": {"name": "r²SCAN", "program": "dft", "in_general": "The crystal is relaxed with density functional theory in a plane-wave PAW code, using r²SCAN, a meta-GGA functional, with spin. DFT starts from a learned potential's guess (PET-MAD or PET-OMat) where that lies near the starting structure, and from the starting structure too where the guess goes far. A few collinear magnetic orders are tried wherever a moment survives, and the relaxation keeps the starting symmetry unless such an order lowers it. All this is at 0 K, for perfectly ordered crystals, without zero-point energy, spin–orbit coupling, a Hubbard U or long-range dispersion forces.", "caveats": ["r²SCAN puts Eu's filled 4f levels too high, which narrows the gap of a compound of divalent Eu or closes it, and its volume can be 5% too small. It also binds trivalent Eu too weakly, by about 0.6 eV for each Eu atom beyond its usual error, in our test against measurement."]}, "notes": ["r²SCAN puts Eu's filled 4f levels too high, which narrows the gap of a compound of divalent Eu or closes it, and its volume can be 5% too small. It also binds trivalent Eu too weakly, by about 0.6 eV for each Eu atom beyond its usual error, in our test against measurement."], "caution": "Some of these results are doubtful; see the notes after them.", "structure": {"cell": {"a": 4.587, "b": 6.153, "c": 6.132}, "sites": [["Eu", "4g", 0, 0.25, 0.2347]], "relaxed_in": "r²SCAN", "starting_structure": "a measured one from the Crystallography Open Database", "before_relaxation": {"space_group": "Im-3m", "cell": {"a": 4.551}, "sites": [["Eu", "2a", 0, 0, 0]]}}, "values": {"volume_Å3_per_atom": 43.26, "density_g_per_cm3": 5.83, "formation_energy_eV_per_atom": 0.0, "cohesive_energy_eV_per_atom": 2.18, "band_gap_eV": 0.0, "magnetic_order": "antiferromagnetic", "net_spin_moment_μB_per_formula_unit": 0.0, "largest_atomic_spin_moment_μB": 7.28}, "measured": ["Measured at 5 K, in space group Im-3m: a = 4.551 Å (Wyckoff, Crystal Structures, volume 1, 1963; COD 9008534). The relaxed volume is 8.2% smaller. The relaxed crystal is less symmetric than the measured one: its cell's shape differs by strains of up to 3.6%, and its atoms are displaced by up to 0.09 Å. The measured crystal has half as many atoms in its primitive cell."], "notes_on_the_results": {"notes": ["Relaxed Eu: space group Cmme, 2 atoms in the primitive cell, 43.26 Å³ per atom, 5.83 g/cm³", "The crystal began in space group Im-3m with 1 atom in the primitive cell, and lost some of that symmetry.", "Neighbours: Eu has 14 Eu at 3.68 to 4.59 Å.", "Formation energy: 0.000 eV per atom, from distorted bcc Eu (space group Cmme, antiferromagnetic in r²SCAN).", "Magnetism: antiferromagnetic, with no net moment. Spins are parallel out to 3.84 Å, and opposed in all of the Eu–Eu pairs at 3.98 Å and in none at 4.21 Å. The spins form (001) layers 2.9 to 3.3 Å apart, two up and two down. In the usual cubic axes of the undistorted crystal, they are (110) layers. The moments within atomic spheres, whose radii are about 0.4 of each atom's shortest bond and so grow with it, are Eu ±7.28 μB.", "This is the lowest state found from five collinear starts. On the structure relaxed from parallel spins, rougher runs with fewer k-points give the states these energies in meV per Eu, by the share of Eu–Eu pairs that are opposed: this order (1/4 at 3.85 Å and 1/3 at 4.45 Å), −39; parallel, 0; half at 3.85 Å and 2/3 at 4.45 Å, +26; half at 3.85 Å and all at 4.45 Å, +45; all at 3.85 Å and none at 4.45 Å, +70. With each relaxed and with the full k-points, this state lies 56 meV per Eu below parallel spins.", "By our own fit to the orders' energies, the couplings compete. So a non-collinear order, which this search leaves out, is likely to be lower.", "Band gap (r²SCAN): none, so it is a metal. The density of states at the Fermi level, averaged over about 0.1 eV, is 0.62 per eV per atom."]}, "run_times": {"this_calculation": ["The learned potential PET-OMat, first guess at the structure, which DFT may not use (1 atom): 11 s on 4 vCPUs (AMD EPYC).", "r²SCAN single point, 9 runs (spin-polarised): from 4 s (1 atom, 6×6×6 k-mesh) to 56 s (4 atoms, 432 k-points, light settings) on 4 vCPUs, summing to 3.6 min.", "r²SCAN relaxation, 2 runs (1 atom, spin-polarised): 38 s (17×17×17 k-mesh, 4 steps) and 52 s (13×13×13 k-mesh, 7 steps) on 4 vCPUs (Intel Xeon).", "r²SCAN relaxation, 5 runs (spin-polarised): from 15 s (2 atoms, 960 k-points, 4 steps) to 79 s (4 atoms, 1,440 k-points, 6 steps) on 16 vCPUs, summing to 4.5 min.", "r²SCAN single point with band energies (4 atoms, 1,440 k-points, bands at 242 k-points, spin-polarised): 46 s on 16 vCPUs (Intel Xeon).", "Together these used 1.7 vCPU-hours."]}}